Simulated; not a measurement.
{"formula": "SrCl2", "space_group": "Fm-3m", "property": "the electronic and static permittivities, Born charges and optical vibrations at Γ", "method": {"name": "the dielectric response, starting from the crystal as relaxed in HSE06", "program": "our DFT code", "run_in": "HSE06", "as_run": ["Our DFT code calculated the response to a field and the vibrations at Γ by perturbation theory in HSE06, for the relaxed crystal."], "by_quantity": ["birefringence: HSE06, of the electrons alone, at long wavelengths; in size", "refractive index: HSE06, of the electrons alone, at long wavelengths"], "in_general": "Perturbation theory gives the electronic permittivity and, except in most magnets, the Born charges. Where it can't take the ground state's functional, another stands in. Harmonic vibrations give the ions' part. Against measurements, r²SCAN's electronic permittivity was typically 5% off (HSE06's 2%), at worst 31% high or 66% low, and the top frequency 3%. Across 120 crystals, r²SCAN's static permittivity was typically 4% off below 20, and 21% above. Our DFT code gives the electrons' response and force constants. A repeat uses VASP. Our own scripts take slopes where runs give only forces or Berry phases, impose symmetry and sum rules, find the modes, and apply Gonze and Lee's formulas."}, "notes": ["Our DFT code calculated the response to a field and the vibrations at Γ by perturbation theory in HSE06, for the relaxed crystal."], "structure": {"cell": {"a": 7.007}, "sites": [["Sr", "4a", 0, 0, 0], ["Cl", "8c", 0.25, 0.25, 0.25]], "relaxed_in": "HSE06", "starting_structure": "a measured one from the Crystallography Open Database"}, "values": {"electronic_permittivity": 2.72, "static_permittivity": 7.8, "refractive_index": 1.65, "birefringence": 0, "lowest_optical_vibration_at_Γ_in_cm⁻¹": 132, "highest_vibration_at_Γ_without_the_longitudinal_shift_in_cm⁻¹": 176, "highest_vibration_at_Γ_with_the_longitudinal_shift_in_cm⁻¹": 224}, "notes_on_the_results": {"notes": ["Electronic permittivity ε∞, with the ions held: 2.72. Well below the gap and above the vibrations, the mean gives a refractive index of 1.650.", "Born charges in e, as means over directions: Sr +2.47, Cl −1.24.", "Static permittivity, with the ions free and the cell held: 7.85. The ions' part comes from the vibration at 132 cm⁻¹, whose kinetic energy is 55% Cl and 45% Sr.", "Optical vibrations at Γ, without the longitudinal shift, in cm⁻¹: 132* (×3), 176 (×3). Those marked * are infrared-active. The lowest one's kinetic energy is 55% Cl and 45% Sr, and the highest one's 100% Cl. With the field that a long polar wave brings, the highest frequency in any direction is 224 cm⁻¹, and that vibration's kinetic energy is 55% Cl and 45% Sr."]}, "run_times": {"this_calculation": ["Our DFT code, HSE06 DFPT Γ-point phonons with their ground state (3 atoms, 5×5×5 k-mesh): 29 s on 16 vCPUs (Intel Xeon).", "Our DFT code, HSE06 single point (3 atoms, 3×3×3 k-mesh): 3 s on 16 vCPUs (Intel Xeon).", "Our DFT code, HSE06 DFPT permittivity and Born charges with their ground state (3 atoms, 3×3×3 k-mesh, 4×4×4 k-mesh for the field's response in a reduced basis, 3×3×3 k-mesh for the exact exchange in that response): 41 s on 16 vCPUs (Intel Xeon).", "Together these used 19 vCPU-minutes."]}}